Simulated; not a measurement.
{"material": "amorphous SiO₂/largely crystalline HfO₂ with an oxide layer of 75% Nb and 25% Ca", "family": "dipole layers between amorphous silica and largely crystalline hafnia", "design": {"dopant": "Ca", "codopant": "Nb", "share": 75}, "added_cations_1e14_per_cm2": {"Ca": 1.81, "Nb": 5.44}, "method": "Learned potentials made this structure. NEP89 quenched the two films, and PET-MAD relaxed them, and then, with every mass set to 25 u, melted the middle of the stack at 5000 K, held it at 3200 K for 4.5 ps, cooled it to 1400 K in 9 ps and then to 100 K, and relaxed it. r²SCAN at 500 eV (PAW, Γ point, dipole correction) then relaxed it for up to 12 steps, towards 0.12 eV/Å. Atoms tagged 0 stayed where the potentials put them, and those tagged 2 moved as one body. The undoped stacks' and crystalline oxides' values were calculated beforehand in the DFT code, with the same PAW files. A threshold shift is the vacuum step of a blank, which is the same stack with a layer of HfO₂, less this stack's.", "check_against_measurements": "This method missed its check: for six elements, differences between mean shifts were 0.32 V off, where 0.25 was allowed and predicting no change gives 0.44. That supports a large change's direction, and not its size. The other quantities are unchecked. No measured shift was compared for Ca. No measured shift was compared for Nb.", "limits": "There is no silicon channel, gate metal or fixed charge, and the layer was put at the interface by hand. The potentials have no explicit long-range electrostatics. PET-MAD's energies favour large dipoles more than r²SCAN's do, so it probably exaggerates differences between layers. The slab's free faces can set its gap. The melt's height is fixed by an assumed volume for each oxide, which the added thickness mostly repeats.", "note": "This is one small glass. Its step scatters from glass to glass by 0.6 to 1.2 V, depending on the layer, so only the mean of many is a prediction. A state's shares are as the DFT code divides it among the atoms, and another division would give other shares.", "zero_of_the_shifts": "The blank only adds HfO₂ to HfO₂, which should shift nothing, yet its vacuum step lies 0.26 ± 0.05 V from that of the stack with no layer, for an unknown cause. So the zero of these shifts is unsure by about that much, and those from the blank were mostly more negative than the measured ones.", "threshold_shift_of_all_cells_V": {"mean": -0.289, "standard_error": 0.073, "cells": 126, "mean_from_the_stack_with_no_layer": -0.029}, "r2SCAN": {"vacuum_step_hafnia_less_silica_eV": -1.269, "slab_gap_eV": 3.768, "highest_filled_state_shares": {"Si": 0.0, "O": 0.95, "Hf": 0.04, "Nb": 0.01, "Ca": 0.0}, "lowest_empty_state_shares": {"Si": 0.0, "O": 0.32, "Hf": 0.08, "Nb": 0.59, "Ca": 0.01}, "threshold_shift_V": -0.706, "largest_force_left_eV_per_angstrom": 0.095, "dopants": {"Ca": {"effective_coordination_number": 4.95, "oxygen_bond_angstrom": 2.345, "share_of_its_oxygens_on_Si": 0.3, "share_of_its_oxygens_on_Hf": 0.4}, "Nb": {"effective_coordination_number": 4.37, "oxygen_bond_angstrom": 1.902, "share_of_its_oxygens_on_Si": 0.36, "share_of_its_oxygens_on_Hf": 0.5}}, "Si_O_Si_bridges": 41, "oxygens_on_one_Si": 14, "O_O_bonds": 0}, "structure_from_the_learned_potentials": {"cell_angstrom": [10.5, 10.5, 30.0], "elements": "Si Si O O O Si O Si Si O O Si O O Si O O O O O O Si O O Si Si Si Si O O O Si O O O O Si O Si O O O O O Si O O O Si O O Si O Si O O Si O O O Si O Si O O O O O Si O Si O O O O Hf O Hf O Hf O O Hf O Hf Hf O O Hf O O O Hf O Hf O Hf O O O Hf O Hf O Hf Hf O Hf O O O O O O O O O O O O Hf O O O O Hf Hf O O Hf O O O Hf Hf Hf O Hf O O Hf O O O Nb O O Nb O O O O O O Nb O Ca Nb O O O Nb Ca O O O O O Nb", "tags": "0110110001000111101101101011110110011101111111001001001110100000110001002121111122221222211212122111112211122121112121212212121212222122211122111111111111111111111111111", "positions_angstrom": [[5.265, 9.789, 6.472], [7.641, 5.705, 9.526], [1.536, 8.471, 14.325], [4.364, 3.748, 6.877], [8.677, 5.099, 10.654], [1.18, 5.957, 12.416], [2.082, 4.79, 7.528], [4.171, 7.804, 8.486], [0.012, 1.104, 7.199], [5.357, 10.471, 10.815], [4.382, 6.175, 8.205], [0.307, 8.926, 6.208], [2.952, 1.602, 7.682], [7.576, 10.081, 14.933], [9.622, 8.179, 11.638], [8.991, 1.248, 13.209], [6.189, 5.897, 12.773], [5.263, 8.869, 7.85], [9.868, 2.772, 11.316], [10.128, 9.4, 12.593], [6.665, 4.502, 8.998], [4.517, 9.145, 11.273], [1.799, 2.934, 9.411], [0.81, 10.486, 6.311], [0.084, 9.156, 14.17], [8.231, 9.89, 6.444], [0.206, 6.035, 17.796], [6.718, 7.192, 11.904], [0.655, 5.575, 13.867], [1.247, 1.168, 12.397], [0.596, 0.721, 8.697], [7.619, 1.016, 14.081], [9.673, 3.739, 16.551], [3.448, 6.298, 5.836], [4.139, 8.991, 5.546], [8.197, 7.677, 12.283], [2.694, 0.68, 11.842], [4.634, 4.39, 10.697], [2.056, 1.378, 9.015], [3.244, 9.663, 12.173], [9.349, 8.359, 10.041], [4.062, 9.414, 15.454], [6.696, 6.756, 10.34], [7.243, 6.587, 15.554], [10.074, 4.228, 10.603], [5.174, 4.299, 17.023], [1.498, 8.148, 5.416], [10.365, 4.466, 9.004], [10.338, 2.017, 12.715], [6.758, 9.815, 5.786], [2.825, 8.132, 7.627], [5.754, 3.48, 9.904], [8.307, 6.558, 8.297], [2.994, 7.885, 6.019], [4.043, 8.177, 10.048], [2.677, 0.564, 10.213], [5.515, 1.284, 11.788], [8.932, 0.849, 6.836], [0.37, 7.174, 11.766], [9.318, 9.075, 5.518], [3.603, 5.219, 7.097], [0.397, 2.699, 7.089], [4.455, 2.186, 7.484], [5.073, 0.924, 6.647], [6.322, 2.547, 11.117], [0.876, 4.761, 11.381], [5.297, 2.321, 8.883], [10.45, 8.149, 7.626], [1.056, 3.74, 8.197], [5.536, 8.26, 12.172], [9.045, 8.014, 8.455], [8.076, 9.159, 7.877], [2.108, 5.692, 24.524], [2.06, 7.091, 20.457], [9.104, 5.692, 24.52], [9.028, 8.602, 19.375], [2.173, 4.076, 16.055], [3.69, 5.889, 20.544], [3.033, 7.291, 17.647], [7.186, 0.867, 20.489], [9.097, 2.882, 24.58], [2.103, 0.441, 24.53], [0.355, 1.733, 24.158], [0.359, 0.48, 22.574], [8.901, 3.128, 18.46], [9.111, 9.571, 23.06], [9.109, 0.443, 24.532], [0.354, 3.206, 22.772], [3.856, 6.982, 24.156], [6.991, 2.074, 18.557], [9.293, 7.128, 20.769], [5.606, 8.132, 24.583], [7.616, 5.75, 20.431], [5.602, 0.441, 24.516], [2.107, 8.664, 19.043], [7.364, 0.474, 22.574], [2.107, 4.319, 23.053], [9.18, 4.57, 21.01], [5.526, 1.987, 20.699], [2.09, 1.789, 20.57], [5.518, 3.44, 19.071], [5.589, 9.844, 20.866], [9.102, 4.317, 23.054], [7.342, 5.728, 22.574], [0.339, 5.806, 20.458], [3.845, 0.668, 20.401], [0.31, 7.434, 18.696], [5.599, 4.322, 23.057], [2.108, 2.884, 24.581], [9.526, 5.349, 18.683], [2.106, 8.134, 24.582], [0.318, 10.097, 18.991], [2.213, 9.767, 20.842], [8.848, 1.931, 20.409], [7.361, 8.452, 22.771], [8.845, 8.61, 17.305], [5.601, 5.69, 24.535], [9.133, 9.917, 20.948], [3.844, 0.472, 22.569], [3.903, 2.062, 18.805], [5.607, 9.563, 23.053], [5.599, 2.882, 24.581], [2.022, 4.501, 20.918], [3.857, 8.448, 22.763], [7.261, 7.486, 19.406], [3.851, 1.732, 24.15], [2.162, 3.122, 19.02], [3.853, 3.196, 22.755], [5.624, 4.791, 20.84], [7.355, 6.981, 24.158], [0.359, 8.452, 22.761], [0.361, 5.729, 22.569], [7.349, 3.202, 22.761], [0.157, 0.986, 20.522], [0.359, 6.986, 24.152], [2.108, 9.57, 23.055], [3.86, 5.725, 22.572], [3.48, 5.37, 16.928], [3.948, 9.738, 18.865], [9.274, 1.226, 17.454], [7.352, 1.735, 24.152], [9.111, 8.132, 24.584], [7.279, 2.172, 15.149], [7.306, 4.448, 18.938], [7.874, 8.244, 15.763], [1.447, 5.124, 18.383], [0.209, 2.775, 19.295], [5.717, 8.747, 18.964], [6.125, 8.753, 17.167], [6.38, 0.852, 13.047], [0.239, 2.992, 13.952], [2.814, 6.125, 12.397], [4.779, 7.299, 19.744], [0.121, 0.006, 15.118], [4.438, 5.148, 12.439], [9.439, 8.137, 14.709], [6.452, 4.351, 15.189], [0.416, 0.388, 16.999], [0.284, 6.153, 16.233], [4.536, 3.994, 13.731], [3.953, 1.679, 12.18], [0.485, 4.315, 15.327], [7.034, 0.612, 16.917], [3.744, 4.617, 18.991], [1.643, 9.294, 17.053], [1.567, 1.714, 17.359], [3.671, 6.499, 15.305], [7.35, 9.983, 19.029], [2.857, 8.233, 15.737]]}, "structure_after_r2SCAN": {"cell_angstrom": [10.5, 10.5, 30.0], "elements": "Si Si O O O Si O Si Si O O Si O O Si O O O O O O Si O O Si Si Si Si O O O Si O O O O Si O Si O O O O O Si O O O Si O O Si O Si O O Si O O O Si O Si O O O O O Si O Si O O O O Hf O Hf O Hf O O Hf O Hf Hf O O Hf O O O Hf O Hf O Hf O O O Hf O Hf O Hf Hf O Hf O O O O O O O O O O O O Hf O O O O Hf Hf O O Hf O O O Hf Hf Hf O Hf O O Hf O O O Nb O O Nb O O O O O O Nb O Ca Nb O O O Nb Ca O O O O O Nb", "tags": "0110110001000111101101101011110110011101111111001001001110100000110001002121111122221222211212122111112211122121112121212212121212222122211122111111111111111111111111111", "positions_angstrom": [[5.265, 9.789, 6.472], [7.657, 5.692, 9.526], [1.79, 8.515, 14.171], [4.364, 3.748, 6.877], [8.69, 5.08, 10.659], [1.25, 5.97, 12.305], [2.082, 4.79, 7.528], [4.171, 7.804, 8.486], [0.012, 1.104, 7.199], [5.485, 10.4, 10.766], [4.382, 6.175, 8.205], [0.307, 8.926, 6.208], [2.952, 1.602, 7.682], [7.816, 10.081, 14.815], [9.72, 8.203, 11.587], [9.169, 1.215, 13.109], [6.366, 5.884, 12.814], [5.263, 8.869, 7.85], [9.946, 2.76, 11.265], [10.312, 9.421, 12.493], [6.665, 4.502, 8.998], [4.61, 9.11, 11.255], [1.803, 2.932, 9.406], [0.81, 10.486, 6.311], [0.329, 9.187, 14.051], [8.231, 9.89, 6.444], [0.547, 6.138, 17.646], [6.826, 7.186, 11.921], [0.602, 5.634, 13.724], [1.394, 1.187, 12.334], [0.596, 0.721, 8.697], [7.798, 0.997, 13.96], [9.853, 3.855, 16.396], [3.448, 6.298, 5.836], [4.139, 8.991, 5.546], [8.296, 7.726, 12.276], [2.83, 0.684, 11.787], [4.748, 4.378, 10.795], [2.056, 1.378, 9.015], [3.35, 9.668, 12.132], [9.356, 8.39, 10.016], [4.399, 9.409, 15.197], [6.751, 6.758, 10.358], [7.559, 6.612, 15.497], [10.097, 4.227, 10.59], [5.465, 4.382, 16.824], [1.498, 8.148, 5.416], [10.365, 4.466, 9.004], [10.49, 2.024, 12.642], [6.758, 9.815, 5.786], [2.825, 8.132, 7.627], [5.793, 3.463, 9.915], [8.307, 6.558, 8.297], [2.994, 7.885, 6.019], [4.08, 8.152, 10.05], [2.76, 0.564, 10.164], [5.661, 1.229, 11.716], [8.932, 0.849, 6.836], [0.464, 7.187, 11.619], [9.318, 9.075, 5.518], [3.603, 5.219, 7.097], [0.397, 2.699, 7.089], [4.455, 2.186, 7.484], [5.073, 0.924, 6.647], [6.457, 2.49, 11.041], [0.929, 4.755, 11.31], [5.297, 2.321, 8.883], [10.45, 8.149, 7.626], [1.056, 3.74, 8.197], [5.588, 8.2, 12.18], [9.045, 8.014, 8.455], [8.076, 9.159, 7.877], [2.451, 5.822, 24.352], [2.414, 7.186, 20.262], [9.447, 5.822, 24.348], [9.383, 8.716, 19.218], [2.403, 4.163, 15.849], [4.029, 5.969, 20.366], [3.385, 7.362, 17.432], [7.528, 0.994, 20.326], [9.44, 3.012, 24.408], [2.446, 0.571, 24.358], [0.698, 1.863, 23.986], [0.702, 0.61, 22.402], [9.23, 3.255, 18.335], [9.453, 9.701, 22.888], [9.452, 0.573, 24.359], [0.697, 3.336, 22.599], [4.199, 7.111, 23.984], [7.338, 2.188, 18.406], [9.646, 7.238, 20.598], [5.948, 8.261, 24.411], [7.961, 5.862, 20.26], [5.944, 0.571, 24.344], [2.48, 8.749, 18.854], [7.707, 0.604, 22.402], [2.45, 4.449, 22.88], [9.514, 4.676, 20.833], [5.859, 2.104, 20.528], [2.435, 1.897, 20.388], [5.848, 3.552, 18.895], [5.928, 9.957, 20.698], [9.444, 4.447, 22.882], [7.685, 5.858, 22.402], [0.692, 5.916, 20.295], [4.182, 0.779, 20.224], [0.66, 7.535, 18.526], [5.942, 4.451, 22.884], [2.451, 3.014, 24.408], [9.871, 5.451, 18.534], [2.449, 8.264, 24.41], [0.674, 10.186, 18.821], [2.56, 9.875, 20.658], [9.195, 2.045, 20.258], [7.703, 8.582, 22.599], [9.191, 8.758, 17.162], [5.944, 5.819, 24.362], [9.486, 10.04, 20.778], [4.187, 0.602, 22.396], [4.247, 2.153, 18.624], [5.95, 9.693, 22.881], [5.941, 3.012, 24.408], [2.363, 4.615, 20.749], [4.2, 8.578, 22.591], [7.607, 7.605, 19.267], [4.194, 1.862, 23.978], [2.495, 3.207, 18.822], [4.196, 3.326, 22.583], [5.957, 4.902, 20.666], [7.698, 7.111, 23.986], [0.702, 8.582, 22.589], [0.703, 5.859, 22.397], [7.691, 3.332, 22.589], [0.507, 1.095, 20.346], [0.702, 7.115, 23.98], [2.45, 9.7, 22.882], [4.203, 5.855, 22.4], [3.768, 5.427, 16.711], [4.304, 9.846, 18.685], [9.635, 1.328, 17.34], [7.694, 1.865, 23.98], [9.454, 8.261, 24.411], [7.499, 2.18, 15.005], [7.621, 4.581, 18.756], [8.165, 8.28, 15.672], [1.791, 5.217, 18.198], [0.555, 2.888, 19.126], [6.056, 8.846, 18.825], [6.467, 8.825, 17.032], [6.548, 0.793, 12.956], [0.412, 3.013, 13.855], [2.874, 6.088, 12.368], [5.096, 7.404, 19.575], [0.391, 0.043, 14.983], [4.559, 5.193, 12.518], [9.71, 8.153, 14.601], [6.819, 4.404, 15.055], [0.744, 0.463, 16.846], [0.603, 6.243, 16.088], [4.686, 3.977, 13.736], [4.112, 1.653, 12.11], [0.682, 4.392, 15.184], [7.418, 0.683, 16.804], [4.074, 4.708, 18.805], [2.014, 9.388, 16.881], [1.898, 1.796, 17.18], [3.958, 6.532, 15.066], [7.689, 10.091, 18.886], [3.163, 8.281, 15.533]]}, "run_times": ["melt and quench of 2 cells with the learned potential PET-MAD, 64 runs (169 atoms): 3,051 to 6,367 s each on 4 vCPUs (AMD EPYC).", "r²SCAN relaxation, 128 runs (169 atoms): 98 to 828 s each on 16 vCPUs (AMD EPYC, Intel Xeon).", "HSE06 single point, 3 runs (169 atoms): 492 to 898 s each on 16 vCPUs (AMD EPYC, Intel Xeon)."]}